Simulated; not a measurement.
{"formula": "Zr2Ga2Al", "space_group": "C2/m", "property": "relaxed structure and formation energy", "method": {"name": "r²SCAN", "program": "dft", "known_error": "On alloys and other crystals with few anions or none in our tests, it missed measured formation enthalpies by 0.05 eV per atom and volumes by 1.5% on average. Its competing phases and elements may have used any of our builds. Put on one zero, their energies agreed within 0.13 meV per atom in nine of ten, but about one magnetic run in fifty ended in another state."}, "notes": ["A learned potential took the relaxation's first steps, and DFT finished it. No distortion of lower symmetry was looked for, except any that an order of spins or orbitals brings, so the crystal may be unstable against one.", "The hull is built from a list of measured and predicted phases of these elements, in the same method. Most of those were relaxed by a learned potential and then loosely by DFT, which in a few left the potential's cell as it was.", "In our tests the cohesive energies of 22 transition metals missed by 0.4 eV per atom on average, and a compound carries its elements' errors in proportion.", "The states at the Fermi level are averaged over about 0.1 eV.", "A label such as Zr1 counts that element's sites, in the structure's order.", "The formation energy is relative to ω-Zr (lower in r²SCAN than its usual form), α-Ga and fcc Al."], "values": {"formation_energy_eV_per_atom": -0.663, "energy_above_hull_meV_per_atom": 19, "cohesive_energy_eV_per_atom": 4.79, "band_gap_eV": 0.0, "states_at_fermi_level_per_eV_per_atom": 0.41, "unenhanced_sommerfeld_coefficient_mJ_per_K2_per_mol_of_atoms": 0.97, "density_g_per_cm3": 6.33, "volume_Å3_per_atom": 18.29, "magnetic_order": "none", "dimensions_of_bonding": 3, "is_polar": false, "nearest_neighbours_Å": {"Ga–Al": 2.49, "Ga–Ga": 2.49, "Zr–Ga": 2.82}, "neighbours": {"Zr1": "6 Ga (2 at 2.84, 2 at 2.89 and 2 at 2.96 Å), 3 Al (1 at 2.97 and 2 at 2.98 Å) and 4 Zr (1 at 3.46, 2 at 3.48 and 1 at 3.55 Å) [1 more Al at 3.50 Å]", "Zr2": "6 Ga at 2.82 to 3.08 Å, 2 Al at 2.91 Å and 6 Zr at 3.48 to 3.59 Å", "Ga1": "3 Al (2 at 2.49 and 1 at 2.67 Å), 1 Ga at 2.54 Å and 5 Zr (2 at 2.89, 1 at 2.95 and 2 at 2.96 Å)", "Ga2": "1 Ga at 2.49 Å, 1 Al at 2.56 Å and 7 Zr (2 at 2.82, 3 at 2.84 and 2 at 3.08 Å)", "Al": "4 Ga (2 at 2.49, 1 at 2.56 and 1 at 2.67 Å) and 5 Zr (2 at 2.91, 1 at 2.97 and 2 at 2.98 Å)"}, "shortest_distances_of_other_pairs_Å": {"Al–Al": 3.63}, "lowest_mixture_of_other_formulas": [{"formula": "ZrGaAl", "space_group": "Pnma", "share_of_atoms": 0.6, "formation_energy_eV_per_atom": -0.64, "structure_is_by_analogy": true}, {"formula": "ZrGa", "space_group": "I4_1/amd", "share_of_atoms": 0.4, "formation_energy_eV_per_atom": -0.724, "structure_is_from": "the Materials Project"}], "energy_above_that_mixture_meV_per_atom": 11}, "structure": {"cell": {"a": 10.382, "b": 3.971, "c": 9.883, "beta": 116.11}, "sites": [["Zr", "4i", 0.0114, 0, 0.18], ["Zr", "4i", 0.1913, 0, 0.6097], ["Ga", "4i", 0.3639, 0, 0.9392], ["Ga", "4i", 0.4621, 0, 0.6033], ["Al", "4i", 0.2923, 0, 0.1681]], "relaxed_in": "r²SCAN", "before_relaxation": {"source": "a calculated one from the Alexandria database", "space_group": "C2/m", "cell": {"a": 10.449, "b": 3.975, "c": 9.944, "beta": 115.87}, "sites": [["Zr", "4i", 0.0126, 0, 0.1806], ["Zr", "4i", 0.1918, 0, 0.6099], ["Ga", "4i", 0.3635, 0, 0.94], ["Ga", "4i", 0.4608, 0, 0.6029], ["Al", "4i", 0.2942, 0, 0.1705]]}}, "notes_on_the_results": {"notes": ["The crystal lies 19 meV per atom above another structure of this formula, one built by analogy with a form of Hf₂Ga₂Al, in space group Fdd2. That structure has a formation energy of −0.681 eV per atom and 18.1 Å³ per atom, and is listed with 10 atoms in its primitive cell. On its own mesh of k-points, that structure's gap is zero in r²SCAN.", "The relaxed crystal is itself among the listed phases, one from Alexandria.", "No lower state came from starting with parallel spins."]}, "run_times": {"relaxation_and_ground_state": ["The learned potential PET-MAD, first guess at the structure, which DFT may not use (10 atoms): 15 s on 4 vCPUs (Intel Xeon).", "r²SCAN single point, 2 runs (10 atoms): 11 s (64 k-points, spin-polarised) and 20 s (200 k-points, light settings) on 4 vCPUs.", "r²SCAN single point, 3 runs (10 atoms): from 10 s (540 k-points) to 25 s (200 k-points, spin-polarised, light settings) on 16 vCPUs, summing to 47 s.", "r²SCAN relaxation (10 atoms, 240 k-points, 6 steps): 11 s on 16 vCPUs (Intel Xeon).", "r²SCAN single point with band energies (10 atoms, 288 k-points, bands at 333 k-points): 9 s on 16 vCPUs (AMD EPYC).", "Together these used 21 vCPU-minutes."]}}